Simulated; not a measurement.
{"material": "amorphous SiO₂/largely crystalline HfO₂ with an oxide layer of Tl", "family": "dipole layers between amorphous silica and largely crystalline hafnia", "design": {"dopant": "Tl", "codopant": null, "share": 50}, "added_cations_1e14_per_cm2": {"Tl": 7.26}, "method": "Learned potentials made this structure. NEP89 quenched the two films, and PET-MAD relaxed them, and then, with every mass set to 25 u, melted the middle of the stack at 5000 K, held it at 3200 K for 4.5 ps, cooled it to 1400 K in 9 ps and then to 100 K, and relaxed it. r²SCAN at 500 eV (PAW, Γ point, dipole correction) then relaxed it for up to 12 steps, towards 0.12 eV/Å. Atoms tagged 0 stayed where the potentials put them, and those tagged 2 moved as one body. The undoped stacks' and crystalline oxides' values were calculated beforehand in the DFT code, with the same PAW files. A threshold shift is the vacuum step of a blank, which is the same stack with a layer of HfO₂, less this stack's.", "check_against_measurements": "This method missed its check: for six elements, differences between mean shifts were 0.32 V off, where 0.25 was allowed and predicting no change gives 0.44. That supports a large change's direction, and not its size. The other quantities are unchecked. No measured shift was compared for Tl.", "limits": "There is no silicon channel, gate metal or fixed charge, and the layer was put at the interface by hand. The potentials have no explicit long-range electrostatics. PET-MAD's energies favour large dipoles more than r²SCAN's do, so it probably exaggerates differences between layers. The slab's free faces can set its gap. The melt's height is fixed by an assumed volume for each oxide, which the added thickness mostly repeats.", "note": "This is one small glass. Its step scatters from glass to glass by 0.6 to 1.2 V, depending on the layer, so only the mean of many is a prediction. A state's shares are as the DFT code divides it among the atoms, and another division would give other shares.", "zero_of_the_shifts": "The blank only adds HfO₂ to HfO₂, which should shift nothing, yet its vacuum step lies 0.26 ± 0.05 V from that of the stack with no layer, for an unknown cause. So the zero of these shifts is unsure by about that much, and those from the blank were mostly more negative than the measured ones.", "threshold_shift_of_all_cells_V": {"mean": -1.111, "standard_error": 0.082, "cells": 122, "mean_from_the_stack_with_no_layer": -0.859}, "r2SCAN": {"vacuum_step_hafnia_less_silica_eV": -0.926, "slab_gap_eV": 2.677, "highest_filled_state_shares": {"O": 0.64, "Si": 0.01, "Hf": 0.02, "Tl": 0.33}, "lowest_empty_state_shares": {"O": 0.3, "Si": 0.01, "Hf": 0.03, "Tl": 0.65}, "threshold_shift_V": 0.01, "largest_force_left_eV_per_angstrom": 0.095, "dopants": {"Tl": {"effective_coordination_number": 2.81, "oxygen_bond_angstrom": 2.565, "share_of_its_oxygens_on_Si": 0.38, "share_of_its_oxygens_on_Hf": 0.62}}, "Si_O_Si_bridges": 48, "oxygens_on_one_Si": 1, "O_O_bonds": 0}, "structure_from_the_learned_potentials": {"cell_angstrom": [10.5, 10.5, 30.0], "elements": "O O O O O O O O O O Si O O Si O Si O Si Si Si O O Si O Si Si O O O O O O O O O Si Si Si Si O O O O Si Si Si Si O O O O O O Si O Si Si Si O Si Si O O O Si O O O O O O O O O Hf O O Hf O O O O Hf Hf O Hf Hf O O O O O O O Hf Hf Hf O O O Hf O O O O Hf O O O O O Hf Hf O O O O Hf O O O Hf Hf O O Hf Hf O O O Hf O Hf O O Hf Hf O Hf O Hf O O O Tl O O Tl Tl Tl O Tl Tl Tl O Tl", "tags": "111111010110011001101100110001111110100000001100101011010100010101000000212212122222111121121111122112211112221212222211212122112222211111212211111111111111", "positions_angstrom": [[1.742, 5.467, 12.487], [5.491, 7.363, 14.844], [9.454, 10.266, 11.175], [1.42, 0.309, 10.128], [10.001, 4.754, 11.267], [0.108, 3.659, 13.622], [4.453, 9.65, 7.144], [9.983, 5.373, 20.99], [8.537, 1.467, 6.695], [8.764, 7.03, 11.085], [3.36, 5.402, 12.184], [7.376, 3.233, 5.382], [0.946, 4.693, 7.384], [3.524, 2.273, 12.684], [5.753, 0.073, 10.938], [6.876, 3.673, 9.306], [5.668, 2.308, 6.907], [5.837, 0.145, 12.55], [1.683, 1.867, 10.463], [7.638, 4.477, 6.423], [7.539, 4.702, 10.371], [6.966, 2.127, 9.823], [7.037, 1.801, 6.168], [3.736, 7.984, 9.203], [0.563, 2.146, 13.142], [10.397, 10.279, 9.874], [4.227, 7.091, 6.796], [0.634, 2.072, 6.976], [2.06, 8.692, 7.278], [10.006, 0.936, 13.49], [3.835, 3.891, 12.745], [3.761, 5.717, 10.633], [7.435, 0.41, 12.908], [0.548, 2.259, 11.54], [9.75, 6.229, 13.374], [10.15, 5.696, 7.408], [8.666, 7.305, 12.689], [1.544, 3.213, 7.714], [5.978, 0.838, 9.555], [6.539, 0.26, 5.791], [0.088, 8.867, 9.11], [5.784, 6.479, 8.773], [7.687, 3.846, 7.921], [4.573, 2.698, 8.033], [5.496, 7.58, 13.138], [4.742, 6.947, 10.019], [0.469, 8.68, 7.528], [9.09, 5.178, 6.283], [5.482, 7.544, 11.32], [5.279, 3.87, 8.948], [5.346, 9.256, 13.185], [10.352, 9.984, 6.752], [3.131, 1.981, 11.153], [8.969, 10.393, 12.717], [9.738, 0.863, 8.882], [0.182, 5.034, 12.703], [5.798, 6.813, 7.166], [8.93, 5.575, 10.368], [4.536, 1.378, 8.989], [9.944, 0.983, 7.282], [3.575, 8.362, 7.614], [9.089, 8.812, 13.195], [6.461, 5.6, 6.337], [2.156, 1.924, 13.584], [6.073, 9.755, 7.007], [4.845, 1.393, 13.051], [9.519, 5.755, 8.901], [6.605, 8.215, 6.855], [3.15, 3.108, 7.373], [6.627, 10.364, 8.423], [1.504, 2.949, 9.301], [10.481, 7.232, 7.011], [4.685, 1.385, 22.8], [1.162, 9.939, 18.958], [1.183, 8.106, 24.19], [1.18, 9.36, 22.607], [5.948, 8.097, 20.453], [6.432, 5.521, 23.089], [5.412, 1.375, 16.235], [1.185, 6.634, 22.802], [6.431, 4.147, 24.56], [8.179, 9.362, 22.607], [9.932, 5.523, 23.09], [4.685, 2.854, 24.191], [6.978, 2.866, 20.5], [1.292, 4.494, 20.46], [9.9, 9.86, 17.397], [1.177, 5.629, 18.834], [8.182, 6.637, 22.8], [9.685, 2.786, 20.404], [2.02, 2.818, 19.795], [1.186, 4.108, 22.61], [10.041, 7.828, 17.345], [5.17, 9.72, 18.313], [4.701, 6.482, 19.963], [1.52, 8.834, 20.563], [0.795, 1.259, 19.919], [2.934, 1.707, 24.617], [2.932, 4.148, 24.568], [0.682, 10.277, 16.046], [8.259, 1.296, 19.986], [9.928, 1.708, 24.617], [2.934, 6.958, 24.618], [8.131, 9.95, 16.375], [2.672, 0.073, 20.97], [8.178, 4.574, 20.376], [9.981, 1.232, 18.414], [6.432, 9.398, 24.565], [8.183, 1.39, 22.791], [4.683, 6.636, 22.798], [4.64, 6.692, 18.045], [9.93, 0.272, 23.09], [5.005, 3.169, 20.615], [6.431, 6.956, 24.617], [9.932, 6.958, 24.616], [4.689, 9.361, 22.605], [4.68, 4.109, 22.609], [2.932, 0.272, 23.09], [4.635, 1.426, 19.887], [8.877, 4.745, 18.495], [1.182, 1.385, 22.807], [4.725, 9.905, 20.248], [4.684, 8.106, 24.189], [6.26, 5.308, 20.98], [2.933, 9.399, 24.559], [8.183, 2.856, 24.186], [6.564, 0.26, 17.291], [6.657, 0.066, 20.973], [8.183, 4.114, 22.604], [6.437, 1.705, 24.614], [8.182, 8.106, 24.191], [9.931, 4.15, 24.561], [6.435, 0.269, 23.089], [3.0, 5.43, 20.99], [9.916, 0.224, 21.02], [9.885, 6.572, 18.83], [7.926, 8.566, 20.576], [7.41, 1.78, 18.209], [1.183, 2.858, 24.194], [8.215, 9.787, 19.064], [2.934, 5.52, 23.094], [9.928, 9.399, 24.562], [10.203, 7.987, 20.314], [8.056, 6.731, 19.763], [3.047, 4.969, 17.235], [3.331, 8.101, 20.206], [4.626, 4.34, 19.144], [6.085, 3.575, 17.137], [1.08, 8.384, 14.798], [7.196, 7.176, 16.509], [4.174, 6.442, 13.108], [6.226, 4.679, 14.053], [3.898, 8.279, 16.448], [2.959, 1.093, 16.87], [7.148, 7.004, 13.128], [9.58, 3.102, 16.819]]}, "structure_after_r2SCAN": {"cell_angstrom": [10.5, 10.5, 30.0], "elements": "O O O O O O O O O O Si O O Si O Si O Si Si Si O O Si O Si Si O O O O O O O O O Si Si Si Si O O O O Si Si Si Si O O O O O O Si O Si Si Si O Si Si O O O Si O O O O O O O O O Hf O O Hf O O O O Hf Hf O Hf Hf O O O O O O O Hf Hf Hf O O O Hf O O O O Hf O O O O O Hf Hf O O O O Hf O O O Hf Hf O O Hf Hf O O O Hf O Hf O O Hf Hf O Hf O Hf O O O Tl O O Tl Tl Tl O Tl Tl Tl O Tl", "tags": "111111010110011001101100110001111110100000001100101011010100010101000000212212122222111121121111122112211112221212222211212122112222211111212211111111111111", "positions_angstrom": [[1.822, 5.427, 12.506], [5.58, 7.498, 14.86], [9.494, 10.25, 11.19], [1.435, 0.308, 10.101], [10.051, 4.76, 11.261], [0.129, 3.656, 13.59], [4.453, 9.65, 7.144], [10.584, 5.478, 20.729], [8.537, 1.467, 6.695], [8.789, 7.019, 11.1], [3.444, 5.394, 12.211], [7.376, 3.233, 5.382], [0.946, 4.693, 7.384], [3.559, 2.269, 12.651], [5.772, 0.063, 10.924], [6.876, 3.673, 9.306], [5.668, 2.308, 6.907], [5.873, 0.124, 12.536], [1.698, 1.862, 10.456], [7.638, 4.477, 6.423], [7.567, 4.684, 10.385], [6.96, 2.132, 9.832], [7.037, 1.801, 6.168], [3.736, 7.984, 9.203], [0.596, 2.14, 13.138], [10.406, 10.28, 9.875], [4.227, 7.091, 6.796], [0.634, 2.072, 6.976], [2.06, 8.692, 7.278], [10.039, 0.93, 13.479], [3.944, 3.867, 12.701], [3.795, 5.728, 10.65], [7.466, 0.427, 12.87], [0.572, 2.246, 11.536], [9.836, 6.239, 13.365], [10.15, 5.696, 7.408], [8.703, 7.279, 12.714], [1.544, 3.213, 7.714], [5.978, 0.838, 9.555], [6.539, 0.26, 5.791], [0.088, 8.867, 9.11], [5.784, 6.479, 8.773], [7.687, 3.846, 7.921], [4.573, 2.698, 8.033], [5.568, 7.546, 13.175], [4.759, 6.959, 10.031], [0.469, 8.68, 7.528], [9.09, 5.178, 6.283], [5.535, 7.526, 11.315], [5.279, 3.87, 8.948], [5.385, 9.234, 13.135], [10.352, 9.984, 6.752], [3.152, 1.98, 11.126], [8.996, 10.375, 12.733], [9.738, 0.863, 8.882], [0.25, 5.04, 12.694], [5.798, 6.813, 7.166], [8.963, 5.576, 10.381], [4.536, 1.378, 8.989], [9.944, 0.983, 7.282], [3.575, 8.362, 7.614], [9.08, 8.797, 13.194], [6.461, 5.6, 6.337], [2.199, 1.945, 13.55], [6.073, 9.755, 7.007], [4.876, 1.379, 13.02], [9.519, 5.755, 8.901], [6.605, 8.215, 6.855], [3.15, 3.108, 7.373], [6.627, 10.364, 8.423], [1.504, 2.949, 9.301], [10.481, 7.232, 7.011], [5.286, 1.48, 22.537], [1.749, 10.042, 18.688], [1.784, 8.201, 23.927], [1.781, 9.455, 22.344], [6.551, 8.212, 20.198], [7.033, 5.617, 22.827], [6.02, 1.364, 15.919], [1.786, 6.73, 22.539], [7.032, 4.242, 24.297], [8.78, 9.457, 22.344], [10.533, 5.618, 22.827], [5.286, 2.95, 23.929], [7.583, 2.985, 20.223], [1.888, 4.589, 20.193], [10.479, 9.94, 17.12], [1.791, 5.765, 18.599], [8.783, 6.733, 22.537], [10.291, 2.876, 20.142], [2.592, 2.92, 19.507], [1.787, 4.204, 22.347], [10.614, 7.923, 17.09], [5.736, 9.818, 18.066], [5.304, 6.591, 19.736], [2.113, 8.942, 20.294], [1.369, 1.36, 19.662], [3.535, 1.802, 24.354], [3.533, 4.243, 24.305], [1.243, 10.438, 15.768], [8.837, 1.412, 19.704], [10.529, 1.803, 24.354], [3.535, 7.054, 24.355], [8.764, 10.116, 16.063], [3.248, 0.18, 20.702], [8.77, 4.694, 20.117], [10.529, 1.305, 18.173], [7.033, 9.494, 24.302], [8.784, 1.485, 22.528], [5.284, 6.732, 22.535], [5.224, 6.84, 17.825], [10.531, 0.367, 22.828], [5.608, 3.296, 20.333], [7.032, 7.051, 24.354], [10.533, 7.053, 24.353], [5.29, 9.456, 22.342], [5.281, 4.205, 22.346], [3.533, 0.368, 22.827], [5.237, 1.543, 19.645], [9.478, 4.852, 18.244], [1.783, 1.48, 22.544], [5.324, 10.018, 19.997], [5.285, 8.201, 23.927], [6.852, 5.418, 20.724], [3.534, 9.494, 24.296], [8.784, 2.951, 23.923], [7.184, 0.299, 17.029], [7.27, 0.174, 20.705], [8.784, 4.209, 22.341], [7.038, 1.8, 24.352], [8.783, 8.202, 23.928], [10.532, 4.245, 24.298], [7.036, 0.365, 22.826], [3.622, 5.492, 20.722], [10.486, 0.308, 20.752], [10.479, 6.676, 18.566], [8.538, 8.686, 20.301], [7.952, 1.884, 17.924], [1.784, 2.953, 23.931], [8.762, 9.899, 18.758], [3.534, 5.615, 22.832], [10.528, 9.494, 24.299], [10.783, 8.112, 20.045], [8.645, 6.841, 19.505], [3.675, 5.091, 16.946], [3.925, 8.2, 19.973], [5.279, 4.433, 18.828], [6.646, 3.565, 16.722], [1.633, 8.821, 14.234], [7.397, 7.052, 16.322], [4.283, 6.395, 13.145], [6.674, 4.135, 13.324], [4.143, 8.451, 16.465], [3.567, 1.178, 16.684], [7.194, 6.89, 13.135], [10.139, 3.192, 16.629]]}, "run_times": ["melt and quench of 2 cells with the learned potential PET-MAD, 64 runs (156 atoms): 1,839 to 5,260 s each on 4 vCPUs (AMD EPYC, Intel Xeon).", "r²SCAN relaxation, 122 runs (156 atoms): 89 to 1,435 s each on 16 vCPUs (AMD EPYC, Intel Xeon).", "HSE06 single point, 4 runs (156 atoms): 441 to 870 s each on 16 vCPUs (AMD EPYC, Intel Xeon)."]}